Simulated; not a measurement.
{"formula": "Cs3PdF5", "space_group": "P4/mbm", "property": "orbital make-up of the electronic states", "method": {"name": "r²SCAN, with Löwdin's projections of the states", "program": "our DFT code", "known_error": "In our tests on 61 crystals, our DFT code and VASP agreed within 0.05 eV on a centre and 1 point on a share nine times in ten, but another choice of orbitals often changes a share by 10 to 60% of itself, and typically moves a centre by 0.1 eV, or by 0.3 for an early metal's d and 0.7 for a metal's p."}, "notes": ["Our DFT code projects the states on free atoms' orbitals, made orthogonal by Löwdin's method, and our own script averages over energy, so counts and shares are approximate.", "A shell's centre is the mean energy of the middle 80% of its filled states, over all its element's atoms, and its marks are the means around their 10% and 90% points. Its count includes its share of the bonds, so a formally empty shell has one too.", "What a shell has below the lowest energy that is counted, as in the 2s bands of N, O and F, is left out, so its count can be short.", "Energies are from the valence-band top, and states are counted down to −12 eV, or −17 for Cs 5p. A shell may have gaps between its marks, so its centre is a mean and needn't be a level. Weight in a distant band can pull a mark far out, and the centre too.", "The shares of the highest filled and the lowest empty state are means over any states that are degenerate with them. Those within 0.3 eV can differ, since a flatter band nearby can outweigh that state.", "The rest of the states lies in shells that aren't named, such as most elements' outer s, or in no orbital, as between the atoms. Most metals' empty p shells aren't projected on, so their neighbours' counts and shares take in part of that weight.", "The empty d shell of Cs isn't projected on, so the other atoms' shares take in part of that weight.", "These states are calculated without spin–orbit coupling, which would split Cs 5p.", "The remaining notes are on the crystal's structure and ground state.", "In our tests on compounds of Rh, Ir, Pd, Pt or Au with oxygen or a halogen, the gap in r²SCAN was typically 30 to 50% narrower than HSE06's, which may itself be too wide."], "values": {"filled_shells": {"Cs 5p": {"electrons_per_atom": 5.9, "centre_eV": -6.35, "lower_mark_eV": -6.9, "upper_mark_eV": -5.0}, "Pd 4d": {"electrons_per_atom": 8.4, "centre_eV": -1.08, "lower_mark_eV": -4.7, "upper_mark_eV": 0.0}, "F 2p": {"electrons_per_atom": 5.7, "centre_eV": -2.76, "lower_mark_eV": -4.9, "upper_mark_eV": -0.6}}, "shares_within_0.3_eV_of_the_valence_band_top_percent": {"Pd 4d": 73, "F 2p": 23, "the rest": 5}, "shares_within_0.3_eV_of_the_conduction_band_bottom_percent": {"Pd 4d": 60, "F 2p": 34, "the rest": 6}, "shares_of_the_highest_filled_state_percent": {"Pd 4d": 69, "F 2p": 28, "the rest": 3}, "shares_of_the_lowest_empty_state_percent": {"Pd 4d": 60, "F 2p": 34, "the rest": 6}}, "structure": {"cell": {"a": 7.87, "c": 6.658}, "sites": [["Cs", "2a", 0, 0, 0], ["Cs", "4h", 0.1762, 0.6762, 0.5], ["Pd", "2d", 0, 0.5, 0], ["F", "2b", 0, 0, 0.5], ["F", "8k", 0.3727, 0.8727, 0.2045]], "relaxed_in": "r²SCAN", "starting_structure": "a calculated one from the Materials Project"}, "ground_state": {"method": "r²SCAN", "program": "our DFT code", "energy_above_hull_meV_per_atom": 0, "magnetic_order": "none"}, "notes_on_the_results": {"notes": ["The highest energy at which Cs 5p holds most of the states is −5.48 eV, and the next band begins 0.30 eV above that."]}, "run_times": {"this_property": ["Our DFT code, r²SCAN single point with density of states (18 atoms, 4×4×4 k-mesh, 441-point k-mesh for the density of states): 13 s on 16 vCPUs (AMD EPYC)."]}}